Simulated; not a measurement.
{"formula": "C10H14Cl2MnN2O2", "space_group": "P-1", "property": "relaxed structure and formation energy", "method": {"name": "r²SCAN+rVV10", "program": "dft", "known_error": "On molecular and organic crystals with hydrogen in our tests, none with a Hubbard U, it put 14 formation energies 0.1 eV per atom below their measured enthalpies, and made volumes 5% too small, on average. Its competing phases and elements may have used any of our builds. Put on one zero, their energies agreed within 0.13 meV per atom in nine of ten, but about one magnetic run in fifty ended in another state."}, "notes": ["The hull is built from a list of measured and predicted phases of these elements, in the same method. Most of those were relaxed by a learned potential and then loosely by DFT, which in a few left the potential's cell as it was.", "In our tests the cohesive energies of 22 transition metals missed by 0.4 eV per atom on average, and a compound carries its elements' errors in proportion.", "The formation energy leaves out zero-point energy, which matters with so much hydrogen.", "The cohesive energy is relative to free atoms, and not to free molecules.", "An organic compound can lie far above the hull and still keep, since its bonds change only over high barriers.", "The groups are judged by their atoms' distances, and leave out bonds to metals.", "A label such as H1 counts that element's sites, in the structure's order.", "Our list of phases has no other structure of this formula, so none was compared.", "Its gap is called direct or indirect in the zone of the magnetic cell, which is twice as large as the crystal's primitive cell and folds its bands.", "Without a U, the gap in r²SCAN+rVV10 of a compound with moments on an open d shell can be several times too narrow.", "r²SCAN+rVV10 can choose the wrong magnetic order, or give one to a crystal that really has none."], "values": {"formation_energy_eV_per_atom": -0.386, "energy_above_hull_meV_per_atom": 165, "cohesive_energy_eV_per_atom": 4.62, "band_gap_eV": 2.21, "gap_is_direct": true, "least_direct_gap_eV": 2.21, "density_g_per_cm3": 1.72, "volume_Å3_per_atom": 9.96, "magnetic_order": "antiferromagnetic", "kind_of_order_is_decided_in_this_method": true, "net_moment_μB_per_formula_unit": 0.0, "covalent_groups_of_non_metals_per_formula_unit": {"C5H5N": 2, "H2O": 2}, "dimensions_of_bonding": 0, "is_polar": false, "nearest_neighbours_Å": {"H–O": 0.98, "H–C": 1.08, "N–C": 1.34, "H–Cl": 2.12, "Mn–O": 2.2}, "neighbours": {"N": "2 C at 1.34 Å (118° apart) and 1 Mn at 2.22 Å", "H1, H3, H4, H5 and H7": "1 C at 1.08 to 1.09 Å", "H2 and H6": "1 O at 0.98 Å, facing 1 Cl at 2.12 to 2.21 Å (O–H···Cl 168 to 177°)", "Mn": "2 O at 2.20 Å, 2 N at 2.22 Å and 2 Cl at 2.55 Å [MnO₂N₂Cl₂ octahedron, angles 87 to 93°]", "C1, C2 and C5": "1 H at 1.08 Å and 2 C at 1.38 to 1.39 Å (C–C–C 119°)", "C3 and C4": "1 H at 1.08 to 1.09 Å, 1 N at 1.34 Å and 1 C at 1.38 to 1.39 Å (N–C–C 123°)", "O": "2 H at 0.98 Å (106° apart) and 1 Mn at 2.20 Å", "Cl": "1 H at 2.12 Å (bonded to another atom) and 1 Mn at 2.55 Å"}, "lowest_mixture_of_other_formulas": [{"formula": "NH4Cl", "space_group": "P-43m", "share_of_atoms": 0.387, "formation_energy_eV_per_atom": -0.706, "structure_is_from": "the Materials Project"}, {"formula": "C", "share_of_atoms": 0.282}, {"formula": "CH4", "space_group": "I-43m", "share_of_atoms": 0.202, "formation_energy_eV_per_atom": -0.258, "structure_is_from": "the Materials Project"}, {"formula": "MnO(OH)", "space_group": "P2_1/c", "share_of_atoms": 0.129, "formation_energy_eV_per_atom": -1.754, "structure_is_from": "the Materials Project"}], "energy_above_that_mixture_meV_per_atom": 165}, "measured": ["Measured at 150 K: a = 6.229 Å, b = 6.633 Å, c = 8.683 Å, α = 108.93°, β = 103.50° and γ = 96.97° (Karthikeyan et al., Acta Crystallographica E, 2011; COD 2231998). The relaxed volume is 4.2% smaller. In the measured cell, the relaxed fractional coordinates put every atom but H within 0.07 Å of its measured place, and every H within 0.22 Å. A measured place of H is often rough, above all where it was found with X-rays, which hardly see H and put it too near the atom that it is bonded to.", "Measured: volume 10.40 Å³/atom (150 K, diffraction)."], "structure": {"cell": {"a": 6.147, "b": 6.544, "c": 8.542, "alpha": 108.33, "beta": 103.84, "gamma": 97.42}, "sites": [["N", "2i", 0.0299, 0.1507, 0.2786], ["H", "2i", 0.092, 0.3886, 0.7664], ["H", "2i", 0.2611, 0.4135, 0.05], ["H", "2i", 0.2922, 0.7876, 0.4493], ["H", "2i", 0.3201, 0.931, 0.7619], ["H", "2i", 0.3816, 0.2418, 0.3434], ["H", "2i", 0.4279, 0.2552, 0.0112], ["H", "2i", 0.4386, 0.4014, 0.6611], ["Mn", "1a", 0, 0, 0], ["C", "2i", 0.0754, 0.3213, 0.6298], ["C", "2i", 0.139, 0.7741, 0.4904], ["C", "2i", 0.1546, 0.8558, 0.6644], ["C", "2i", 0.2375, 0.2411, 0.3955], ["C", "2i", 0.2677, 0.3292, 0.5712], ["O", "2i", 0.2893, 0.2692, 0.0479], ["Cl", "2i", 0.2758, 0.7614, 0.0745]], "relaxed_in": "r²SCAN+rVV10", "before_relaxation": {"source": "a measured one from the Crystallography Open Database", "space_group": "P-1", "cell": {"a": 6.229, "b": 6.633, "c": 8.683, "alpha": 108.93, "beta": 103.5, "gamma": 96.97}, "sites": [["N", "2i", 0.0287, 0.148, 0.2787], ["H", "2i", 0.0888, 0.3782, 0.7419], ["H", "2i", 0.263, 0.3957, 0.045], ["H", "2i", 0.2657, 0.7805, 0.4556], ["H", "2i", 0.2956, 0.915, 0.7407], ["H", "2i", 0.3602, 0.2401, 0.356], ["H", "2i", 0.403, 0.252, 0.016], ["H", "2i", 0.4057, 0.3857, 0.6429], ["Mn", "1a", 0, 0, 0], ["C", "2i", 0.0739, 0.32, 0.626], ["C", "2i", 0.1365, 0.7731, 0.4915], ["C", "2i", 0.1529, 0.8551, 0.6626], ["C", "2i", 0.2327, 0.2372, 0.3943], ["C", "2i", 0.2617, 0.3246, 0.5671], ["O", "2i", 0.2819, 0.2694, 0.046], ["Cl", "2i", 0.2768, 0.7643, 0.0681]]}}, "notes_on_the_results": {"notes": ["DFT reaches this structure both by itself and after a learned potential has taken the relaxation's first steps. No distortion of lower symmetry was looked for, except any that an order of spins or orbitals brings, so the crystal may be unstable against one.", "The strongest bonds, judged by their lengths, form separate MnC₁₀O₂N₂H₁₄Cl₂ groups, and the shortest contact between those is H–Cl at 2.12 Å. Between atoms other than H it is O–Cl at 3.10 Å.", "The formation energy is relative to N₂ molecules, H₂ molecules, antiferromagnetic δ-Mn (lower in r²SCAN+rVV10 than its usual form), graphite, O₂ molecules and Cl₂ molecules."]}, "run_times": {"relaxation_and_ground_state": ["The learned potential PET-OMat, first guess at the structure, which DFT may not use (31 atoms): 16 s on 4 vCPUs (AMD EPYC).", "r²SCAN+rVV10 single point, 17 runs (spin-polarised): from 7 s (31 atoms, 45 k-points, light settings) to 36 s (31 atoms, 144 k-points) on 16 vCPUs (AMD EPYC), summing to 3.5 min.", "r²SCAN+rVV10 relaxation, 5 runs (spin-polarised): from 16 s (31 atoms, 30 k-points, 7 steps) to 32 s (62 atoms, 72 k-points, 2 steps) on 16 vCPUs (AMD EPYC), summing to 2.0 min.", "r²SCAN+rVV10 single point with band energies, 2 runs (62 atoms, 72 k-points, spin-polarised): 39 s (bands at 8 k-points) and 71 s (bands at 108 k-points) on 16 vCPUs (AMD EPYC).", "Together these used 2.0 vCPU-hours."]}}